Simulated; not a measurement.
{"formula": "Cs2TiI5Br", "space_group": "I4mm", "property": "orbital make-up of the electronic states", "method": {"name": "r²SCAN+rVV10, with Löwdin's projections of the states", "program": "our DFT code", "known_error": "In our tests on 61 crystals, our DFT code and VASP agreed within 0.05 eV on a centre and 1 point on a share nine times in ten, but another choice of orbitals often changes a share by 10 to 60% of itself, and typically moves a centre by 0.1 eV, or by 0.3 for an early metal's d and 0.7 for a metal's p."}, "notes": ["Our DFT code projects the states on free atoms' orbitals, made orthogonal by Löwdin's method, and our own script averages over energy, so counts and shares are approximate.", "A shell's centre is the mean energy of the middle 80% of its filled states, over all its element's atoms, and its marks are the means around their 10% and 90% points. Its count includes its share of the bonds, so a formally empty shell has one too.", "Energies are from the valence-band top, and states are counted down to −17 eV. A shell may have gaps between its marks, so its centre is a mean and needn't be a level. Weight in a distant band can pull a mark far out, and the centre too.", "The shares of the highest filled and the lowest empty state are means over any states that are degenerate with them. Those within 0.3 eV can differ, since a flatter band nearby can outweigh that state.", "The rest of the states lies in shells that aren't named, such as most elements' outer s, or in no orbital, as between the atoms. Most metals' empty p shells aren't projected on, so their neighbours' counts and shares take in part of that weight.", "The empty d shell of Cs isn't projected on, so the other atoms' shares take in part of that weight.", "These states are calculated without spin–orbit coupling, which would split Br 4p, Cs 5p and I 5p.", "The remaining notes are on the crystal's structure and ground state.", "With spin–orbit coupling a gap in r²SCAN+rVV10 is usually too narrow, so it needn't be nearer the real one than the gap without."], "caution": "The crystal's structure or ground state is in some doubt; see the notes after the results.", "values": {"filled_shells": {"Cs 5p": {"electrons_per_atom": 6.0, "centre_eV": -7.52, "lower_mark_eV": -7.6, "upper_mark_eV": -7.5}, "Ti 3d": {"electrons_per_atom": 2.6, "centre_eV": -2.51, "lower_mark_eV": null, "upper_mark_eV": -1.6}, "I 5p": {"electrons_per_atom": 5.4, "centre_eV": -1.6, "lower_mark_eV": -3.0, "upper_mark_eV": -0.4}, "Br 4p": {"electrons_per_atom": 5.4, "centre_eV": -2.43, "lower_mark_eV": -3.5, "upper_mark_eV": -0.9}}, "shares_within_0.3_eV_of_the_valence_band_top_percent": {"I 5p": 97, "Br 4p": 2, "Ti 3d": 1, "the rest": 1}, "shares_within_0.3_eV_of_the_conduction_band_bottom_percent": {"Ti 3d": 83, "I 5p": 12, "Br 4p": 3, "the rest": 2}, "shares_of_the_highest_filled_state_percent": {"I 5p": 100}, "shares_of_the_lowest_empty_state_percent": {"Ti 3d": 88, "I 5p": 7, "the rest": 5}}, "structure": {"cell": {"a": 8.033, "c": 11.206}, "sites": [["Cs", "4b", 0, 0.5, 0], ["Ti", "2a", 0, 0, 0.2446], ["I", "2a", 0, 0, 0.4915], ["I", "8c", 0.2434, 0.2434, 0.2499], ["Br", "2a", 0, 0, 0.0226]], "relaxed_in": "r²SCAN+rVV10", "starting_structure": "a calculated one from the Alexandria database"}, "ground_state": {"method": "r²SCAN+rVV10", "program": "our DFT code", "energy_above_hull_meV_per_atom": 4, "magnetic_order": "none"}, "notes_on_the_results": {"notes": ["Part of Ti 3d lies far down, among the s bands, which pull its lower mark down to −5.2 eV, so that isn't given as a value.", "The highest energy at which Cs 5p holds most of the states is −7.43 eV, and the next band begins 3.20 eV above that.", "The remaining notes are on the crystal's structure and ground state.", "At its size, the gap in r²SCAN+rVV10 is typically 20 to 40% too narrow, by our tests, and can be under half the real one."]}, "run_times": {"this_property": ["Our DFT code, r²SCAN+rVV10 single point with density of states (9 atoms, 5×5×5 k-mesh, 10×10×10 k-mesh for the density of states): 89 s on 16 vCPUs (Intel Xeon)."]}}